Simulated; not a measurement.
{"formula": "Sr2NiPoO6", "space_group": "C2/m", "property": "Bader charges", "method": {"name": "r²SCAN+U (U = 2.4 eV on Ni), with Bader's analysis of the density", "program": "our DFT code", "known_error": "In our tests on over 100 crystals, our DFT code's and VASP's mean charges of an element differed by 0.01 e in the median, and by about 0.3 e at most, in perchlorates, where our DFT code's match a calculation with all the electrons."}, "notes": ["A Bader charge is not an oxidation state: in a salt it's usually smaller, and in an alloy it also counts how the atoms share the space.", "Our own script averages the atoms' charges, and gives any maximum of the density on a bond between two like atoms of a non-metal or metalloid to those atoms.", "The values leave out spin–orbit coupling.", "The remaining notes are on the crystal's structure and ground state.", "Nearly all the compounds of Po from which the hull is built are copies of like elements' compounds, so a missing competing phase is likelier than usual.", "In our tests on oxides of divalent Mn or Ni, the gap in r²SCAN with a U was mostly too narrow, by up to 1.8 eV.", "r²SCAN+U can choose the wrong magnetic order, or give one to a crystal that really has none."], "caution": "The crystal's structure or ground state is in some doubt; see the notes after the results.", "structure": {"cell": {"a": 9.896, "b": 5.69, "c": 5.775, "beta": 125.68}, "sites": [["Sr", "4i", 0.2513, 0, 0.7581], ["Ni", "2a", 0, 0, 0], ["Po", "2d", 0, 0.5, 0.5], ["O", "4i", 0.2513, 0, 0.3251], ["O", "8j", 0.0405, 0.2499, 0.788]], "relaxed_in": "r²SCAN+U (U = 2.4 eV on Ni)", "starting_structure": "a calculated one, made by putting other elements into a structure from the Materials Project or the Crystallography Open Database, with its cell estimated from like compounds, by learned potentials and a fit to DFT's volumes"}, "values": {"mean_charges_e": {"Sr": 1.64, "Ni": 1.4, "Po": 2.94, "O": -1.27}, "mean_basin_volumes_Å3": {"Sr": 16.2, "Ni": 8.6, "Po": 11.4, "O": 13.3}}, "ground_state": {"method": "r²SCAN+U", "program": "our DFT code", "energy_above_hull_meV_per_atom": 0, "magnetic_order": "antiferromagnetic"}, "notes_on_the_results": {"notes": ["The remaining notes are on the crystal's structure and ground state.", "In its magnetic order, a distortion shifts atoms by up to 0.03 Å, which is averaged out in the structure that is given."]}, "run_times": {"this_property": ["Our DFT code, r²SCAN+U single point with Bader charges (20 atoms, 150 k-points, spin-polarised): 74 s on 16 vCPUs (Intel Xeon)."]}}